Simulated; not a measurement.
{"formula": "BaMn(PO4)ClF", "space_group": "P2_1/c", "property": "relaxed structure and formation energy", "method": {"name": "r²SCAN+U (U = 1.7 eV on Mn)", "program": "dft", "known_error": "On oxides and halides with a U in our tests, it missed measured formation enthalpies by 0.03 eV per atom and volumes by 1% on average. Its competing phases and elements may have used any of our builds. Put on one zero, their energies agreed within 0.13 meV per atom in nine of ten, but about one magnetic run in fifty ended in another state."}, "notes": ["A learned potential took the relaxation's first steps, and DFT finished it. No distortion of lower symmetry was looked for, except any that an order of spins or orbitals brings, so the crystal may be unstable against one.", "The hull is built from a list of measured and predicted phases of these elements, in the same method. Most of those were relaxed by a learned potential and then loosely by DFT, which in a few left the potential's cell as it was.", "The energies of the metals with a U, and of O₂, F₂ and Cl₂, each have a shift that is fitted to measured formation enthalpies.", "In our tests on fluorides of Cr and Co, the method favoured the metal's higher valence by about 0.2 eV per metal atom, which bears on the energy above the hull.", "A label such as O1 counts that element's sites, in the structure's order.", "Our list of phases has no other structure of this formula, so none was compared.", "In our tests on oxides, the gap in r²SCAN with a U missed measured ones by 0.5 eV on average, and was about as often too wide as too narrow.", "r²SCAN+U can choose the wrong magnetic order, or give one to a crystal that really has none."], "caution": "Some of these results are doubtful; see the notes after them.", "values": {"formation_energy_eV_per_atom": -2.791, "energy_above_hull_meV_per_atom": 0, "band_gap_eV": 1.09, "gap_is_direct": true, "least_direct_gap_eV": 1.09, "density_g_per_cm3": 4.24, "volume_Å3_per_atom": 14.88, "magnetic_order": "antiferromagnetic", "kind_of_order_is_decided_in_this_method": true, "net_moment_μB_per_formula_unit": 0.0, "dimensions_of_bonding": 3, "is_polar": false, "nearest_neighbours_Å": {"P–O": 1.53, "Mn–O": 1.9, "Mn–F": 2.13, "Mn–Cl": 2.67, "Ba–F": 2.71}, "neighbours": {"Ba": "3 F (1 at 2.71, 1 at 2.75 and 1 at 2.79 Å), 4 O at 2.84 to 2.92 Å and 3 Cl (1 at 3.16, 1 at 3.23 and 1 at 3.25 Å)", "Mn": "4 O at 1.90 to 1.95 Å, 1 F at 2.13 Å and 1 Cl at 2.67 Å [MnO₄FCl octahedron, uneven bonds, angles 84 to 101°]", "P": "4 O (2 at 1.53 and 2 at 1.54 Å)", "O1, O2, O3 and O4": "1 P at 1.53 to 1.54 Å, 1 Mn at 1.90 to 1.95 Å (P–O–Mn 128 to 148°) and 1 Ba at 2.84 to 2.92 Å", "Cl": "1 Mn at 2.67 Å and 3 Ba (1 at 3.16, 1 at 3.23 and 1 at 3.25 Å)", "F": "1 Mn at 2.13 Å and 3 Ba (1 at 2.71, 1 at 2.75 and 1 at 2.79 Å)"}, "shortest_distances_of_other_pairs_Å": {"Ba–P": 3.55, "Ba–Mn": 3.6}, "lowest_mixture_of_other_formulas": [{"formula": "MnPO4", "space_group": "P2_1/c", "share_of_atoms": 0.667, "formation_energy_eV_per_atom": -2.34, "structure_is_by_analogy": true}, {"formula": "BaClF", "space_group": "P4/nmm", "share_of_atoms": 0.333, "formation_energy_eV_per_atom": -3.636, "structure_is_from": "the Materials Project"}], "energy_above_that_mixture_meV_per_atom": -19}, "structure": {"cell": {"a": 7.305, "b": 8.597, "c": 8.937, "beta": 107.42}, "sites": [["Ba", "4e", 0.0423, 0.2301, 0.3847], ["Mn", "4e", 0.3878, 0.0013, 0.7256], ["P", "4e", 0.4486, 0.7485, 0.9884], ["O", "4e", 0.3153, 0.6544, 0.3555], ["O", "4e", 0.3181, 0.6534, 0.0606], ["O", "4e", 0.4113, 0.1507, 0.8871], ["O", "4e", 0.4171, 0.1454, 0.5717], ["Cl", "4e", 0.2321, 0.0332, 0.1724], ["F", "4e", 0.0936, 0.0697, 0.6555]], "relaxed_in": "r²SCAN+U (U = 1.7 eV on Mn)", "before_relaxation": {"source": "a calculated one from the Materials Project", "space_group": "P2_1/c", "cell": {"a": 7.346, "b": 8.71, "c": 9.06, "beta": 107.51}, "sites": [["Ba", "4e", 0.042, 0.2317, 0.3846], ["Mn", "4e", 0.3887, 0.0014, 0.726], ["P", "4e", 0.4473, 0.7486, 0.9879], ["O", "4e", 0.3131, 0.6551, 0.3561], ["O", "4e", 0.3162, 0.654, 0.0593], ["O", "4e", 0.4112, 0.1515, 0.888], ["O", "4e", 0.417, 0.1463, 0.5712], ["Cl", "4e", 0.2324, 0.0338, 0.1725], ["F", "4e", 0.0917, 0.0698, 0.6558]]}}, "notes_on_the_results": {"notes": ["Through its 4 O, 3 Cl and 3 F, Ba shares a face with 1 Mn, edges with 6 Ba, 2 Mn and 1 P, and corners with 3 Mn and 2 P. Through its 4 O, 1 Cl and 1 F, Mn shares a face with 1 Ba, edges with 2 Ba, and corners with 3 Ba and 4 P. Through its 4 O, P shares an edge with 1 Ba, and corners with 2 Ba and 4 Mn.", "The formation energy is relative to bcc Ba, Mn's fitted energy, black P (measured enthalpies usually start from red P or else from white P, which lies higher), O₂'s fitted energy, Cl₂'s fitted energy and F₂'s fitted energy.", "The relaxed crystal is itself among the listed phases, one from the Materials Project, and the Materials Project or the COD lists a sample in its space group.", "Occupations of the d shells' natural orbitals, out of 1 for each spin, with U = 1.7 eV on Mn: Mn, majority 1.00 × 2, 0.99, 0.98, 0.41 and minority 0.23, 0.14, 0.09, 0.05 × 2.", "The electrons with a U may settle in several states, and this is the lowest that a search found in this cell.", "The band gap is direct, at the zone-boundary point k = (0.5, 0, 0). The conduction bands are as low at Γ, to within 0.01 eV. Here k is in the reciprocal axes of the conventional cell."]}, "run_times": {"relaxation_and_ground_state": ["The learned potential PET-OMat, first guess at the structure, which DFT may not use (36 atoms): 15 s on 4 vCPUs (AMD EPYC).", "r²SCAN+U single point, 22 runs (spin-polarised): from 18 s (36 atoms, 36 k-points, light settings) to 93 s (36 atoms, 72 k-points) on 16 vCPUs (AMD EPYC), summing to 15 min.", "r²SCAN+U single point, 2 runs (36 atoms, 12 k-points, spin-polarised, light settings): 40 to 41 s each on 4 vCPUs (AMD EPYC).", "r²SCAN+U search for the lowest filling of the orbitals, 2 runs (36 atoms, 6 k-points, spin-polarised, light settings): 55 to 95 s each on 4 vCPUs (AMD EPYC).", "r²SCAN+U relaxation (36 atoms, 36 k-points, spin-polarised, 5 steps): 43 s on 16 vCPUs (AMD EPYC).", "r²SCAN+U single point with band energies, 3 runs (36 atoms, 72 k-points, spin-polarised): from 78 s (bands at 20 k-points) to 2.5 min (bands at 71 k-points) on 16 vCPUs (AMD EPYC), summing to 5.9 min.", "Together these used 5.9 vCPU-hours."]}}